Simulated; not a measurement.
{"formula": "Pd6AgAu2", "space_group": "C2/m", "property": "Mössbauer parameters", "of": {"nucleus": "197Au"}, "method": {"name": "r²SCAN", "program": "dft", "known_error": "Those of linear gold(I) were 11 to 38% too small, and those of square-planar gold(III) up to 1.9 mm/s off, most of all where the measured one is near zero."}, "notes": ["Spin–orbit coupling is left out, which can move the gradients at and beside Au. In our tests it moved some heavy elements' by next to nothing, and Bi's in Bi₂Se₃ by over half."], "structure": {"cell": {"a": 8.948, "b": 3.924, "c": 8.487, "beta": 108.37}, "sites": [["Pd", "4i", 0.0016, 0, 0.664], ["Pd", "4i", 0.333, 0, 0.1126], ["Pd", "4i", 0.3346, 0, 0.4459], ["Ag", "2a", 0, 0, 0], ["Au", "4i", 0.3323, 0, 0.775]], "relaxed_in": "r²SCAN", "starting_structure": "a calculated one from the Alexandria database"}, "values": {"sites": {"Au": {"isomer_shift_mm_per_s": null, "quadrupole_splitting_mm_per_s": -0.23, "Vzz_1e21_V_per_m2": -2.08, "asymmetry": 0.52, "Vzz_axis": "at 44° to its shortest bond (to Pd)"}}}, "ground_state": {"method": "r²SCAN", "program": "dft", "energy_above_hull_meV_per_atom": 7, "magnetic_order": "none"}, "notes_on_the_results": {"notes": ["The parameters are for atoms at rest. Velocities are for the γ ray of 77.3 keV. The splitting has the sign of eQVzz, for the ground level's tabulated quadrupole moment Q of +547 mb (Stone, IAEA, INDC(NDS)-0833, 2021).", "At Au the isomer shift comes out as +1.04 mm/s.", "By Löwdin's projections in the DFT code, Au's d orbitals hold 9.73 electrons, and dxy + dx²−y² − (dxz + dyz)/2 − dz² is +0.01, with z along the axis of Vzz. These counts move charge from anions to cations, so they compare only between sites with like neighbours, and to about 0.03 electron. A positive imbalance makes Vzz more positive, but uneven p orbitals, which aren't counted, often outweigh it.", "The isomer shift is against a source in Pt, from the density at the nucleus by a straight line that is fitted to the measured shifts of 12 sites. It misses those by nearly a fifth of their range, so the shift isn't given as a value."]}, "run_times": {"this_property": ["r²SCAN single point with electric field gradients (9 atoms, 2,904 k-points): 98 s on 16 vCPUs (Intel Xeon).", "r²SCAN single point with electric field gradients on a coarser k-mesh as a check (9 atoms, 1,512 k-points): 22 s on 16 vCPUs (Intel Xeon).", "r²SCAN single point (9 atoms, 675 k-points): 20 s on 16 vCPUs (AMD EPYC).", "Together these used 37 vCPU-minutes."]}}